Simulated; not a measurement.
{"formula": "K2MgGeTe4", "space_group": "I-42m", "property": "spin–orbit splittings at the band edges", "method": {"name": "r²SCAN with spin–orbit coupling", "program": "dft", "known_error": "In our tests on 11 semiconductors with no atom heavier than tellurium, r²SCAN's split-off energies were typically 5% under the measured ones (in Carrier and Wei, arXiv:cond-mat/0403409), while its gaps are usually too narrow, and its spin splittings have had only one test against measurement (Sakano et al., arXiv:1205.3005)."}, "notes": ["The bands, and so the gap, were made self-consistent with spin–orbit coupling, with no atom moved.", "Coordinates of k are in the reciprocal axes of the conventional cell.", "The remaining notes are on the crystal's structure and ground state.", "Without spin–orbit coupling, a narrow gap in r²SCAN+rVV10 of a compound of Sb, Te, Hg or Tl can be too wide as well as too narrow.", "With spin–orbit coupling a gap in r²SCAN+rVV10 is usually too narrow, so it needn't be nearer the real one than the gap without."], "values": {"r²SCAN_gap_without_the_coupling_eV": 0.94, "r²SCAN_gap_with_the_coupling_eV": 0.82, "valence_top_at": "Γ", "conduction_bottom_at": "zone-boundary point k = (1, 0, 0)", "valence_spin_splitting_meV": 0, "valence_spin_splitting_coefficient_α_eV_Å": "under 0.05", "conduction_spin_splitting_meV": 0, "conduction_spin_splitting_coefficient_α_eV_Å": 0.07}, "structure": {"cell": {"a": 8.544, "c": 7.133}, "sites": [["K", "4c", 0, 0.5, 0], ["Mg", "2a", 0, 0, 0], ["Ge", "2b", 0, 0, 0.5], ["Te", "8i", 0.1695, 0.1695, 0.2725]], "relaxed_in": "r²SCAN+rVV10", "starting_structure": "a calculated one, made by putting other elements into a structure from the Materials Project or the Crystallography Open Database and relaxing it with the learned potential PET-OMat"}, "ground_state": {"method": "r²SCAN+rVV10", "program": "dft", "energy_above_hull_meV_per_atom": 0, "magnetic_order": "none"}, "notes_on_the_results": {"notes": ["Without the coupling, neither edge is a threefold level that lies clear of the other bands, so no split-off energy is given.", "Spins at the valence edge: the band's two branches lie within 1 meV of each other. Near Γ they have no splitting that is linear in k, or one with a coefficient under 0.05 eV Å. The fit gives about 0.033, which is too small to be resolved here.", "Spins at the conduction edge: the band's two branches lie within 1 meV of each other. Near the zone-boundary point k = (1, 0, 0) they part by 2αk, with a linear coefficient α of 0.07 eV Å across [0 0 1] and next to nothing along it. The spins turn the opposite way to k as k goes round the point, in Dresselhaus's pattern. Their component along any one axis makes up at most 50% of their squared length, with each direction of k weighted by its splitting squared. Rashba's pattern makes up 0% of the spins' squared length, with the same weights."]}, "run_times": {"this_property": ["r²SCAN single point, 2 runs (8 atoms): 7 s (32 k-points) and 35 s (144 k-points) on 4 vCPUs (Intel Xeon).", "r²SCAN single point with band energies, 2 runs (8 atoms, 5×5×5 k-mesh): 13 s (bands at 11 k-points) and 28 s (bands at 60 k-points) on 4 vCPUs (Intel Xeon).", "r²SCAN+SOC single point with band energies (8 atoms, 4×4×4 k-mesh, with a search for the band edges over many further k-points): 23 s on 16 vCPUs (AMD EPYC).", "Together these used 12 vCPU-minutes."]}}